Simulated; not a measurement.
{"formula": "Sr4P2O", "space_group": "I4/mmm", "property": "surface energy and band edges", "of": {"face": "(0 0 1)", "termination": "Sr, with P at 0.63 Å beneath it as cut"}, "method": {"name": "r²SCAN+rVV10 on a slab, with HSE06 for the band edges that are marked so", "program": "dft", "known_error": "In our tests on ten faces, ionisation energies were on average 0.4 eV off in HSE06 and 0.8 in r²SCAN, and up to 1.1 and 1.7 too low (MgO), and seven faces' affinities 0.3 and 0.4 eV off on average, and up to 0.9 and 1.2; the surface energy is untested."}, "notes": ["The band edges are the crystal's own, and leave out the face's states in the gap.", "The cut breaks 8.7 Sr–P (3.03 Å) bonds per nm², for the two new faces together.", "The slab is bare and stoichiometric. A learned potential (PET-OMat) chose its cut and starting positions, from which r²SCAN+rVV10 relaxed it, with its middle held. A reconstruction may have been missed.", "The remaining notes are on the crystal's structure and ground state.", "The gap in r²SCAN+rVV10 is typically 20 to 30% too narrow, by our tests."], "values": {"surface_energy_J_per_m2": 0.71, "ionisation_energy_eV": 3.48, "electron_affinity_eV": 1.96, "ionisation_energy_hse06_eV": 3.66, "electron_affinity_hse06_eV": 1.74, "gap_at_face_eV": 1.21, "filled_surface_states_above_valence_top_eV": 0.3, "tensile_surface_stress_averaged_over_directions_N_per_m": 1.1, "outer_atoms_move_out_from_slab_middle_A": {"Sr": -0.05}}, "structure": {"cell": {"a": 4.785, "c": 15.935}, "sites": [["Sr", "4c", 0, 0.5, 0], ["Sr", "4e", 0, 0, 0.1748], ["P", "4e", 0, 0, 0.3647], ["O", "2a", 0, 0, 0]], "relaxed_in": "r²SCAN+rVV10", "starting_structure": "a calculated one from the Materials Project", "slab": {"atoms": 21, "thickness_A": 23.9, "surface_cell": {"a": 4.79, "b": 4.79, "gamma": 90.0}}}, "ground_state": {"method": "r²SCAN+rVV10", "program": "dft", "energy_above_hull_meV_per_atom": 0, "magnetic_order": "none"}, "run_times": {"this_property": ["The learned potential PET-OMat, first guess at the structure, which DFT may not use (7 atoms): 9 s on 4 vCPUs (AMD EPYC).", "The learned potential PET-OMat, screening and relaxations of candidate slabs, 3 runs (at most 128 atoms): from 22 s (1 face) to 5.0 min (14 faces) on 16 vCPUs, summing to 6.2 min.", "r²SCAN+rVV10 single point, 7 runs (cell with vacuum): from 11 s (42 atoms, 3 k-points) to 51 s (70 atoms, 10 k-points) on 16 vCPUs (AMD EPYC), summing to 3.1 min.", "r²SCAN+rVV10 single point, 10 runs: from 7 s (7 atoms, 72 k-points) to 53 s (28 atoms, 9 k-points, cell with vacuum) on 4 vCPUs (AMD EPYC), summing to 3.3 min.", "r²SCAN+rVV10 relaxation in a fixed cell, 7 runs (cell with vacuum): from 10 s (21 atoms, 16 k-points, 2 steps) to 47 s (42 atoms, 9 k-points, 6 steps) on 16 vCPUs (AMD EPYC), summing to 3.7 min.", "r²SCAN+rVV10 relaxation in a fixed cell (14 atoms, 16 k-points, cell with vacuum, 5 steps): 22 s on 4 vCPUs (AMD EPYC).", "r²SCAN+rVV10 single point with band energies, 4 runs (cell with vacuum): from 14 s (21 atoms, 25 k-points, bands at 17 k-points) to 2.1 min (70 atoms, 10 k-points, bands at 18 k-points) on 16 vCPUs (AMD EPYC), summing to 4.8 min.", "r²SCAN+rVV10 single point with band energies (7 atoms, 75 k-points, bands at 1 k-point): 6 s on 4 vCPUs (AMD EPYC).", "HSE06 single point with band energies (7 atoms, 75 k-points, bands at 1 k-point): 11 s on 16 vCPUs (AMD EPYC).", "HSE06 single point, 4 runs (cell with vacuum): from 41 s (14 atoms, 9 k-points) to 8.9 min (42 atoms, 3 k-points) on 16 vCPUs (AMD EPYC), summing to 21 min.", "Together these used 11 vCPU-hours.", "These runs were for 4 cuts of its faces together."]}}